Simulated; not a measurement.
{"formula": "CsTlO2", "space_group": "R-3m", "property": "dielectric response", "method": {"name": "r²SCAN perturbation theory, at 0 K", "program": "dft", "known_error": "In our tests against measurements, in r²SCAN, electronic permittivities of main-group and closed-shell compounds were typically 4% too high (65 crystals), and static ones under 20 were 4% off (85, mostly measured at room temperature)."}, "notes": ["In our tests on crystals that have gaps under 1.5 eV and no Pb or Bi, the electronic permittivity was up to 40% off.", "The indices and the reflectance, at normal incidence, hold well below the gap and above the vibrations, and the polarisability is by Clausius and Mossotti's relation. A single permittivity is a mean over directions, and the single index and the reflectance follow from the mean electronic permittivity. The principal indices are listed lowest first, and the birefringence is their spread.", "Tensors have x along a and y in the plane of a and b, and a Born tensor is that of the atom at its site's listed position, with a row for each direction of the field.", "The listed frequencies are harmonic, at Γ and transverse, with each degenerate set given once. Stability away from Γ wasn't calculated.", "The values leave out spin–orbit coupling.", "The remaining notes are on the crystal's structure and ground state.", "The gap in r²SCAN is typically 20 to 30% too narrow, by our tests."], "caution": "Some of these results are doubtful; see the notes after them.", "structure": {"cell": {"a": 3.551, "c": 20.112}, "sites": [["Cs", "3a", 0, 0, 0], ["Tl", "3b", 0, 0, 0.5], ["O", "6c", 0, 0, 0.2237]], "relaxed_in": "r²SCAN", "starting_structure": "a calculated one from the Materials Cloud three-dimensional crystals database, as copied in the data set Massive Atomic Diversity"}, "values": {"static_permittivity": 16.4, "electronic_permittivity": 5.12, "ionic_permittivity": 11.3, "refractive_index": 2.26, "principal_refractive_indices": [2.079, 2.348, 2.348], "birefringence": 0.268, "reflectance_below_the_gap": 0.15, "electronic_polarisability_Å3_per_formula_unit": 10.1, "static_permittivity_tensor": [[18.5, 0, 0], [0, 18.5, 0], [0, 0, 12.2]], "electronic_permittivity_tensor": [[5.51, 0, 0], [0, 5.51, 0], [0, 0, 4.32]], "born_charges_e": [{"site": "Cs", "mean": 1.48, "tensor": [[1.17, 0, 0], [0, 1.17, 0], [0, 0, 2.11]]}, {"site": "Tl", "mean": 3.34, "tensor": [[4.04, 0, 0], [0, 4.04, 0], [0, 0, 1.95]]}, {"site": "O", "mean": -2.41, "tensor": [[-2.6, 0, 0], [0, -2.6, 0], [0, 0, -2.03]]}], "infrared_active_frequencies_cm-1": [52, 112, 223, 288], "permittivity_that_each_adds": [0.26, 1.28, 8.4, 1.34], "other_optical_frequencies_cm-1": [215, 412], "highest_polar_longitudinal_frequency_cm-1": 407}, "ground_state": {"method": "r²SCAN", "program": "dft", "energy_above_hull_meV_per_atom": 26, "magnetic_order": "none"}, "notes_on_the_results": {"notes": ["The k-mesh may be coarse for the vibrations. It wasn't refined further, since a small error in their forces would change the static permittivity by under 4%.", "Of the 11.3 that the ions add to the mean permittivity, 8.40 comes from the vibration at 223 cm⁻¹ (kinetic energy 89% O), 1.34 from that at 288 cm⁻¹ (84% O and 16% Tl) and 1.28 from that at 112 cm⁻¹ (64% Cs and 29% Tl). The lowest vibration that adds 0.1 or more is at 52 cm⁻¹ (63% Cs and 35% Tl), and adds 0.26. The polar vibrations' mean frequency, weighted by what each adds and taken over inverse squares, is 172 cm⁻¹.", "The lowest optical vibration's kinetic energy is 63% Cs and 35% Tl, and the highest one's 100% O.", "The structure's symmetry forbids piezoelectricity.", "The remaining notes are on the crystal's structure and ground state.", "The crystal lies 26 meV per atom above another structure of this formula, one from OQMD in space group C2/c."]}, "run_times": {"this_property": ["r²SCAN DFPT Γ-point phonons, permittivity and Born charges with their ground state (4 atoms, 242 k-points, further k-points of its own for the field's response): 67 s on 4 vCPUs (Intel Xeon)."]}}